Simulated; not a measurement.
{"property": "binding of a point defect to a dislocation", "host": "GaP", "host_structure": "zinc-blende", "dislocation": "30° Shockley partial", "burgers_vector": "1/6⟨112⟩, 2.23 Å long", "line": "⟨110⟩", "glide_plane": "{111}", "core": "P core", "form": "glide set, with its core atoms paired along the line", "defect": "Ga in place of P", "series": ["Substitutes for P, and its vacancy, at the 30° Shockley partial (P core) in GaP, by defect", "Ga in place of P at the dislocations of GaP, by dislocation"], "definition": "The defect's energy in the perfect crystal less that at its best place found at the core, each over the same cell without it, so that a positive value means attraction. The defect is defined by the atoms added and removed, and may take any shape. The main value has the Fermi level at the middle of each method's own gap, and on each side the charge that HSE06 makes stable there, among those found. The cores' own bands keep their filling.", "cell": "A periodic cell of 576 atoms, 15.4 Å long along the line, has two straight dislocations of opposite sign, joined by a ribbon of intrinsic stacking fault. Each lies 19 Å from the nearest other, and the cell was strained to cancel its mean stress, except along the line. The two cores are chemically unlike, and can carry opposite charges, which shifts each one's electrostatic potential. One dislocation takes the defect.", "method": "Plane-wave PAW DFT in our DFT code, at 0 K, with no vibrations or spin–orbit coupling. Every run has a cutoff of 330 eV (the middle of its fade, and below the program's default for many elements) and Gaussian smearing of 0.01 eV. r²SCAN relaxed the structures, at its own lattice. The values in HSE06 and a dielectric-dependent r²SCAN hybrid (10.7% exact exchange, which is 1/ε∞ in r²SCAN) are single points on those. Each supercell's energy follows our DFT code's search for lower electronic states, magnetic ones included. The reference is a perfect supercell of 576 atoms with the same length along the line. Forces are under 0.02 eV/Å, at the k-point (¼, ¼, ¼). Charged cells have Kumagai and Oba's correction, with r²SCAN's static permittivity (a mean of 11.4), and the two cells are aligned by the potential at the atoms farthest from the cores. A charge counts only where our own test finds its carriers bound to the defect, and not spread through the cell or along a core. A carrier that only a hybrid's own relaxation would trap is missed.", "search": "At the core the learned potential PET-MAD made 62 relaxations, from unlike sites and from random leaps. At each charge of the main search another learned potential relaxed 42 starts. DFT relaxed 21 structures: the lowest of those and some sites picked for their strain or bonding, and at other charges its own lowest and some with a bond opened. The perfect crystal was searched likewise, with 15 in DFT.", "known_errors": "This kind of calculation missed its small check against measurements. In Si, r²SCAN binds neutral O 44% and neutral B 90% more strongly than measured, and neutral Au 53% more weakly, though measurements average over sites. A weaker check of sites, mostly against images of nitride alloys, passed with 9 of 10: in eight cases in GaN, AlN and diamond (four from one experiment) r²SCAN puts the solute on the observed side of the core, as its size alone would, and in GaN it picks the dislocation that gathers more Al, but not the one that gathers more Mg. Binding energies in other hosts, and the charge levels, are unchecked. In 15 repeats, a cell with 1.8 times the atoms changed r²SCAN's binding by 0.025 eV (3%) on average, and by up to 0.08 eV (20%) for a charged dopant in GaAs. In 5, a longer line changed it by 0.016 eV (1%) on average. In 29 random cases, two searches from different seeds, one twice as wide and neither with exchanges of atoms, gave main values within 0.05 eV in 25. For a vacancy and an interstitial in SiC they differed by 0.6 and 0.7 eV (19 and 66%). In 6 cases the energy at some charge differed by over 0.1 eV, so the other charges and the levels are less sure. On 67 bindings in 14 semiconductors, r²SCAN in VASP differed by 0.024 eV (2%) on average, and at most by 0.18 eV (43%), for Cu in InP. That leaves out five in which VASP ended in another spin state, and those in which it gave no value. In 58 tests of r²SCAN, PBEsol and RPBE on small cells, these settings gave forces within 0.5% of those at 600 eV with the default cores.", "doubts": ["A charged defect's binding here includes the electrostatic potential of a charged line, which depends on the distance to the other core, and in a real crystal on its screening."], "charge": {"at_the_core": -1, "in_the_perfect_crystal": -1}, "binding_energy_eV": {"r²SCAN": 1.45, "HSE06": 1.5, "dielectric-dependent r²SCAN hybrid": 1.5}, "agreement": "All find attraction. They span 0.05 eV, or 3% of their mean size.", "by_charge": {"+2": {"r²SCAN at the core": "changes the other dislocation's bonds, probably by passing carriers to it", "r²SCAN in the perfect crystal": "4 Ga at 2.39–2.72 Å, 0.0 μB, and metastable, as freeing carriers to a band gains 0.25 eV"}, "+1": {"r²SCAN at the core": "changes the other dislocation's bonds, probably by passing carriers to it", "r²SCAN in the perfect crystal": "4 Ga at 2.51–2.52 Å, 3.0 μB"}, "0": {"r²SCAN at the core": "1 P + 3 Ga at 2.39–2.72 Å, 0.0 μB", "r²SCAN in the perfect crystal": "4 Ga at 2.35–2.57 Å, 0.0 μB", "binding_eV": {"r²SCAN": 1.51, "HSE06": 1.6}}, "−1": {"r²SCAN at the core": "3 Ga + 1 P at 2.37–2.51 Å, 1.0 μB", "r²SCAN in the perfect crystal": "4 Ga at 2.36–2.50 Å, 1.0 μB", "binding_eV": {"r²SCAN": 1.45, "HSE06": 1.5}}, "−2": {"r²SCAN at the core": "3 Ga + 1 P at 2.32–2.47 Å, 0.0 μB", "r²SCAN in the perfect crystal": "4 Ga at 2.33–2.34 Å, 0.0 μB", "binding_eV": {"r²SCAN": 1.5, "HSE06": 1.55}}, "−3": {"r²SCAN at the core": "3 Ga + 1 P at 2.32–2.48 Å, 1.0 μB, but not stable while the clean core is neutral, so the core itself may hold these carriers", "r²SCAN in the perfect crystal": "not calculated"}}, "charge_levels": {"about": "Transitions between the charges that count, in eV above the perfect crystal's valence edge, so with no shallow, hydrogen-like ones. HSE06 has only the charges that r²SCAN makes stable, or nearly so, in or near its gap, at the core or in the crystal. The core's are given only within the window in which the clean core stays neutral, as judged by the clean array's bands and by opening a bond to trap two carriers.", "r²SCAN": {"crystal's_gap": 1.85, "in_the_perfect_crystal": {"+1/0": 0.35, "0/−1": 0.47, "−1/−2": 0.95}, "window": [0.29, 1.0], "at_the_core": {"0/−1": 0.53, "−1/−2": 0.9}, "binding_eV_with_the_Fermi_level_at_the_window's_ends": [1.46, 1.5]}, "HSE06": {"crystal's_gap": 2.23, "in_the_perfect_crystal": {"+1/0": 0.59, "0/−1": 0.73, "−1/−2": 1.22}, "window": [0.36, 1.34], "at_the_core": {"0/−1": 0.83, "−1/−2": 1.18}, "binding_eV_with_the_Fermi_level_at_the_window's_ends": [1.37, 1.55]}}, "by_place": {"about": "r²SCAN's binding at each unlike place that it relaxed, with the charge 0 there and in the perfect crystal.", "columns": ["x from the core's middle (Å)", "y", "the clean site's volume (% over the crystal's)", "nearest atoms", "binding (eV)"], "rows": [[-0.3, -0.9, 1.3, "1 P + 3 Ga at 2.39–2.72 Å", 1.51], [-0.2, -0.8, 0.5, "1 P + 3 Ga at 2.40–2.68 Å", 1.46], [-1.8, 2.5, 6.4, "4 Ga at 2.42–2.61 Å", 1.05], [1.1, -3.8, -5.2, "4 Ga at 2.35–2.49 Å", 0.15], [9.3, 8.9, 0.0, "4 Ga at 2.40–2.47 Å", 0.05, "between the dislocations"]]}, "structures_in_r²SCAN": {"about": "Of the main states. Atoms are given in Å from the guest, with z along the line, and at the core y normal to {111}. The crystal's nearest neighbours are 2.36 Å apart. A Löwdin charge depends on its basis, and suits only a comparison of the two places.", "clean_core": {"period_ang": 7.71, "in_7.71_ang_of_line": {"rings_of_3_4_5_or_7_atoms": {"5": 3}, "atoms_without_their_four_usual_neighbours": {"P bonded to 3 Ga and 1 P": 2}}, "shortest_and_longest_bonds_ang": {"Ga–P": [2.31, 2.46], "P–P": [2.26, 2.26]}, "least_and_greatest_bond_angle_deg": [90, 126]}, "at_the_core": {"ang_from_the_core's_middle": 0.8, "side": "the extra half-plane's (compressed)", "clean_site's_Voronoi_volume_percent_over_the_crystal's": 1.3, "clean_site's_neighbours": {"Ga": 3, "P": 1}, "electron's_potential_energy_at_the_clean_site_over_the_far_atoms'_eV": -0.72, "nearest_atoms": "3 Ga + 1 P at 2.37–2.51 Å", "ang_off_its_site": 0.06, "host_atoms_that_moved_over_0.3_bonds": 0, "Lowdin_charge_e": -0.11, "moment_added_to_the_cell_muB": 1.0, "guest's_Hirshfeld_moment_muB": 0.19, "charge_correction_eV": 0.07, "atoms": ["Ga 0.00 0.00 0.00", "Ga 2.06 1.09 0.42", "Ga -0.09 -2.26 0.77", "P 0.01 0.01 -2.43", "Ga -1.96 1.03 1.20", "P -3.19 0.20 -0.72", "Ga -2.05 1.01 -2.64", "P 1.12 -3.12 -1.11", "P 3.25 0.21 -1.43", "Ga -0.02 -2.26 -2.95", "P 1.83 3.41 0.05", "P 3.04 0.22 2.44", "P -2.26 -3.07 1.02", "Ga 1.98 0.97 -3.30", "Ga -3.30 -2.18 -0.86", "P -1.70 3.37 1.60", "Ga 3.25 -2.16 -1.29", "P 1.01 -2.92 2.75"]}, "in_the_perfect_crystal": {"nearest_atoms": "4 Ga at 2.36–2.50 Å", "ang_off_its_site": 0.07, "host_atoms_that_moved_over_0.3_bonds": 0, "Lowdin_charge_e": -0.25, "moment_added_to_the_cell_muB": 1.0, "guest's_Hirshfeld_moment_muB": 0.23, "charge_correction_eV": 0.07, "atoms": ["Ga 0.00 0.00 0.00", "Ga 2.20 0.84 -0.11", "Ga -0.07 -2.36 -0.12", "Ga -1.20 0.85 1.85", "Ga -1.19 0.83 -2.04", "P 1.06 -3.14 1.84", "P -0.06 0.04 3.79", "P 3.32 0.04 1.85", "P 2.24 3.21 -0.05", "P 3.36 0.03 -2.00", "P -0.02 0.01 -3.91", "P -2.28 -3.18 -0.06", "P 1.09 -3.18 -2.01", "P -3.42 0.03 1.91", "P -1.17 3.21 1.91", "P -1.14 3.19 -1.97", "P -3.40 0.01 -1.97"]}}, "run_times": ["r²SCAN relaxation of the host alone in the dipole's cell, with a search for lower electronic states, in our DFT code (576 atoms): 46 s on one H200.", "a search of a defect's sites and shapes, with the learned potential PET-MAD, 2 runs (576 atoms): 167 to 183 s each on 16 vCPUs (Intel Xeon).", "r²SCAN relaxation of the defect in the dipole's cell, with a search for lower electronic states, in our DFT code, 21 runs (576 atoms): 42 to 181 s each on one H100.", "relaxations with a learned potential, and not DFT, 11 runs (576 atoms): 4 to 9 s each on one shared H100.", "HSE06 single point of the defect in the dipole's cell, with a search for lower electronic states, in our DFT code, 4 runs (576 atoms): 91 to 102 s each on one H100.", "HSE06 single point of the host alone in the dipole's cell, with a search for lower electronic states, in our DFT code (576 atoms): 86 s on one H100.", "r²SCAN relaxation of carriers that the clean core traps, in the dipole's cell, with a search for lower electronic states, in our DFT code, 2 runs (576 atoms): 45 to 58 s each on one H200.", "HSE06 single point of carriers that the clean core traps, in the dipole's cell, with a search for lower electronic states, in our DFT code (576 atoms): 82 s on one H200.", "dielectric-dependent r²SCAN hybrid single point of the defect in the dipole's cell, with a search for lower electronic states, in our DFT code (576 atoms): 128 s on one H100.", "dielectric-dependent r²SCAN hybrid single point of the host alone in the dipole's cell, with a search for lower electronic states, in our DFT code (576 atoms): 116 s on one H200.", "r²SCAN relaxation of the host alone in the perfect supercell, with a search for lower electronic states, in our DFT code (576 atoms): 35 s on one H200.", "r²SCAN relaxation of the defect in the perfect supercell, with a search for lower electronic states, in our DFT code, 15 runs (576 atoms): 43 to 375 s each on one H100.", "HSE06 single point of the defect in the perfect supercell, with a search for lower electronic states, in our DFT code, 5 runs (576 atoms): 95 to 954 s each on one H100.", "HSE06 single point of the host alone in the perfect supercell, with a search for lower electronic states, in our DFT code (576 atoms): 79 s on one H200.", "dielectric-dependent r²SCAN hybrid single point of the defect in the perfect supercell, with a search for lower electronic states, in our DFT code (576 atoms): 128 s on one H100.", "dielectric-dependent r²SCAN hybrid single point of the host alone in the perfect supercell, with a search for lower electronic states, in our DFT code (576 atoms): 112 s on one H200."]}